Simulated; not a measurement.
{"formula": "TiV4Cr", "space_group": "P4/mmm", "property": "magnetic ground state among collinear orders", "method": {"name": "r²SCAN", "program": "dft", "known_error": "On metals of V to Ni other than oxides and halides in our tests, it told rightly whether a magnet has a net moment or is an antiferromagnet in 82 of 96, made strong magnets' net moments 14% too large on average, and gave moments to 13 of 22 that have no magnetic order. Its competing phases and elements may have used any of our builds. Put on one zero, their energies agreed within 0.13 meV per atom in nine of ten, but about one magnetic run in fifty ended in another state."}, "notes": ["The moments are spins alone, and a site's is that within a sphere whose radius is about 0.4 of its atom's shortest bond.", "A label such as V1 counts that element's sites, in the structure's order.", "The polarisation is averaged over about 0.1 eV.", "Moments that are too large can reverse the polarisation's sign, as they do in iron.", "r²SCAN puts the magnetic metals Cr, Fe and Co too low in energy beside many of their compounds, so one that has been made can seem unstable, most of all where that element is among its competing phases.", "In our tests r²SCAN made most magnetic metals' net moments too large, a few by over half. A weak moment can be several times too large, and even a large one may not be real.", "r²SCAN's large moments on V made several metals' volumes over 5% too large in our tests."], "caution": "Some of these results are doubtful; see the notes after them.", "structure": {"cell": {"a": 3.016, "c": 9.298}, "sites": [["Ti", "1a", 0, 0, 0], ["V", "2g", 0, 0, 0.3494], ["V", "2h", 0.5, 0.5, 0.181], ["Cr", "1d", 0.5, 0.5, 0.5]], "relaxed_in": "r²SCAN", "starting_structure": "a calculated one from the Alexandria database"}, "values": {"magnetic_order": "ferrimagnetic", "kind_of_order_is_decided_in_this_method": false, "net_moment_μB_per_formula_unit": 0.36, "magnetisation_T": 0.05, "site_moments_μB": {"Ti": 0.09, "V1": 0.68, "V2": [1.7, -1.7], "Cr": [-1.12, -1.32]}, "spin_polarisation_at_fermi_level_percent": 17, "list_of_orders": [{"order": "the ground state's order (spins opposed in all of the Cr–V1 pairs at 2.56 Å, half of the V1–V2 pairs at 2.58 Å, all of the V2–V2 pairs at 2.99 Å and all at 3.39 Å)", "energy_meV_per_magnetic_atom": -45}, {"order": "spins opposed in all of the V2–V2 pairs at 2.99 Å and all at 3.39 Å (1.5 μB on only half of the V and 0.2 μB on Cr)", "energy_meV_per_magnetic_atom": -39}, {"order": "spins opposed in all of the V2–V2 pairs at 2.99 Å and none at 3.39 Å (1.4 μB on only half of the V and 0.2 μB on Cr)", "energy_meV_per_magnetic_atom": -22}, {"order": "Cr opposed to V (spins opposed in all of the Cr–V1 pairs at 2.56 Å, none of the V1–V2 pairs at 2.58 Å, none of the V2–V2 pairs at 2.99 Å and none at 3.39 Å) (0.8 μB on V)", "energy_meV_per_magnetic_atom": -10.4}, {"order": "spins opposed in all of the Cr–V1 pairs at 2.56 Å, all of the V1–V2 pairs at 2.58 Å, none of the V2–V2 pairs at 2.99 Å and none at 3.39 Å (0.5 to 0.9 μB on V)", "energy_meV_per_magnetic_atom": 0}]}, "ground_state": {"method": "r²SCAN", "program": "dft", "energy_above_hull_meV_per_atom": 35}, "notes_on_the_results": {"notes": ["By their coarse meshes of k-points, the list's energies can be several meV off.", "The crystal's relaxation began in space group C2/m with 6 atoms in the primitive cell, and ended within 0.03 Å of the higher symmetry of space group P4/mmm.", "The magnetic order is undecided, since the lowest states are too close to rank with confidence. One of them has a net moment of 0.9 μB per formula unit, and the values are for another. Spins are opposed in all of the Cr–V1 pairs at 2.55 Å and in half of the V1–V2 pairs at 2.65 Å.", "This is the lowest state found from 34 collinear starts. The list's distances and energies, per V or Cr atom, are from rougher runs with fewer k-points, on the structure relaxed from parallel spins. With the two compared states relaxed and with the full k-points, this state lies 58 meV per V or Cr atom below the state that parallel spins led to. Some spins of a parallel start turned over by themselves, so there is no relaxed parallel state to compare with. The list leaves out further states, from −8.1 up."]}}